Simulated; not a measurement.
{"formula": "LiPbF3", "space_group": "R3c", "property": "effective masses", "method": {"name": "r²SCAN without spin–orbit coupling or phonons, as the bare bands' conductivity masses, averaged over each edge's carriers at 300 K", "program": "The DFT code and BoltzTraP2 26.3.1", "known_error": "Without spin–orbit coupling, masses in compounds of Tl, Pb, Bi, Po or At can be far off, and in our tests on two lead chalcogenides were about four times the measured ones or more."}, "notes": ["A carrier's mass is the harmonic mean over directions.", "The distance to the next band is the least at one k-point, among the states within 0.1 eV of the edge.", "Spin–orbit coupling on its heavy atoms can change the masses markedly.", "Coordinates of k are in the reciprocal axes of the conventional cell.", "The remaining notes are on the crystal's structure and ground state.", "Without spin–orbit coupling, the gap in r²SCAN of a halide of Tl or Pb is typically about 10% too narrow.", "With spin–orbit coupling a gap in r²SCAN is usually too narrow, so it needn't be nearer the real one than the gap without."], "structure": {"cell": {"a": 5.564, "c": 13.733}, "sites": [["Li", "6a", 0, 0, 0], ["Pb", "6a", 0, 0, 0.2305], ["F", "18b", 0.0104, 0.4652, 0.2617]], "relaxed_in": "r²SCAN", "starting_structure": "a calculated one, made by putting other elements into a structure from the Materials Project or the Crystallography Open Database and relaxing it with the learned potential PET-OMat"}, "values": {"electron_mass_mₑ": 0.48, "electron_masses_by_direction_mₑ": {"in the ab plane": 0.49, "along c": 0.47}, "electron_density_of_states_mass_mₑ": 1.1, "effective_density_of_conduction_states_at_300_K_per_cm3": 2.9e+19, "conduction_bottom_at": "zone-boundary point k = (0, 0.5, 1)", "distance_to_the_next_conduction_band_eV": 1.23, "hole_mass_mₑ": 2.0, "hole_masses_by_direction_mₑ": {"in the ab plane": 2.1, "along c": 1.8}, "hole_density_of_states_mass_mₑ": 8.6, "effective_density_of_valence_states_at_300_K_per_cm3": 6.3e+20, "valence_top_at": "zone-boundary point k = (0, 0.5, 1)", "distance_to_the_next_valence_band_eV": 0.0}, "ground_state": {"method": "r²SCAN", "program": "dft", "energy_above_hull_meV_per_atom": 10, "magnetic_order": "none"}, "run_times": {"this_property": ["r²SCAN single point with band energies (10 atoms, 4×4×4 k-mesh, bands at 49 k-points): 12 s on 4 vCPUs (Intel Xeon).", "r²SCAN single point with band energies, 5 runs (10 atoms, 4×4×4 k-mesh): from 5 s (bands at 253 k-points) to 15 s (bands at 320 k-points) on 16 vCPUs, summing to 47 s.", "BoltzTraP2, band interpolation and Boltzmann transport (10 atoms, 3 bands, 761 irreducible k-points): 23 s on 4 vCPUs (Intel Xeon).", "Together these used 15 vCPU-minutes."]}}